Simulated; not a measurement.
{"formula": "ZrCo6Ga5", "space_group": "Cmmm", "property": "relaxed structure and formation energy", "method": {"name": "r²SCAN", "program": "dft", "known_error": "On magnetic metals in our tests, it missed measured formation enthalpies by 0.08 eV per atom and volumes by 2% on average. Its competing phases and elements may have used any of our builds. Put on one zero, their energies agreed within 0.13 meV per atom in nine of ten, but about one magnetic run in fifty ended in another state."}, "notes": ["A learned potential took the relaxation's first steps, and DFT finished it. No distortion of lower symmetry was looked for, except any that an order of spins or orbitals brings, so the crystal may be unstable against one.", "The hull is built from a list of measured and predicted phases of these elements, in the same method. Most of those were relaxed by a learned potential and then loosely by DFT, which in a few left the potential's cell as it was.", "In our tests the cohesive energies of 22 transition metals missed by 0.4 eV per atom on average, and a compound carries its elements' errors in proportion.", "The states at the Fermi level are averaged over about 0.1 eV.", "A label such as Co1 counts that element's sites, in the structure's order.", "The formation energy is relative to ω-Zr (lower in r²SCAN than its usual form), ferromagnetic fcc Co (lower in r²SCAN than its usual form) and α-Ga.", "Our list of phases has no other structure of this formula, so none was compared.", "r²SCAN puts the magnetic metals Cr, Fe and Co too low in energy beside many of their compounds, so one that has been made can seem unstable, most of all where that element is among its competing phases. In our tests, the formation energies of CoSb, Co₂P, Zr₂Co, HfCo₂, FeGe, FeSi and Cr₃Si lay about 0.1 to 0.2 eV per atom above measured ones, but those of Pt's alloys with Cr or Fe (CrPt₃, FePt, FePt₃ and Fe₃Pt) lay about as far below.", "r²SCAN can give a metal moments that are too large, or that the real one lacks, and can choose the wrong order."], "values": {"formation_energy_eV_per_atom": -0.24, "energy_above_hull_meV_per_atom": 37, "cohesive_energy_eV_per_atom": 4.26, "band_gap_eV": 0.0, "states_at_fermi_level_per_eV_per_atom": 0.29, "unenhanced_sommerfeld_coefficient_mJ_per_K2_per_mol_of_atoms": 0.69, "density_g_per_cm3": 8.82, "volume_Å3_per_atom": 12.45, "magnetic_order": "antiferromagnetic", "kind_of_order_is_decided_in_this_method": true, "net_moment_μB_per_formula_unit": 0.0, "dimensions_of_bonding": 3, "is_polar": false, "nearest_neighbours_Å": {"Co–Ga": 2.47, "Zr–Co": 2.58}, "neighbours": {"Zr": "8 Co (4 at 2.58 and 4 at 2.60 Å) and 6 Ga (2 at 2.87 and 4 at 2.94 Å)", "Co1": "6 Ga (2 at 2.47, 2 at 2.48 and 2 at 2.58 Å), 2 Zr at 2.58 Å and 6 Co (1 at 2.68, 4 at 2.99 and 1 at 3.06 Å)", "Co2": "7 Ga (1 at 2.47, 3 at 2.51 and 3 at 2.55 Å), 1 Zr at 2.60 Å and 6 Co at 2.79 to 2.99 Å", "Ga1": "8 Co (4 at 2.48 and 4 at 2.55 Å), 2 Zr at 2.87 Å and 4 Ga at 2.94 Å", "Ga2": "8 Co (2 at 2.51, 4 at 2.55 and 2 at 2.58 Å), 4 Ga (2 at 2.87 and 2 at 2.96 Å) and 2 Zr at 2.94 Å", "Ga3": "8 Co (4 at 2.47 and 4 at 2.51 Å) and 6 Ga (2 at 2.87, 2 at 2.94 and 2 at 2.96 Å)"}, "lowest_mixture_of_other_formulas": [{"formula": "ZrCo6Ga6", "space_group": "Immm", "share_of_atoms": 0.867, "formation_energy_eV_per_atom": -0.286, "structure_is_from": "Alexandria"}, {"formula": "Co2ZrGa", "space_group": "Fm-3m", "share_of_atoms": 0.067, "formation_energy_eV_per_atom": -0.434, "structure_is_from": "the Materials Project"}, {"formula": "Co", "share_of_atoms": 0.067}], "energy_above_that_mixture_meV_per_atom": 37}, "structure": {"cell": {"a": 4.163, "b": 12.505, "c": 5.737}, "sites": [["Zr", "2a", 0, 0, 0], ["Co", "4l", 0, 0.5, 0.2665], ["Co", "8n", 0, 0.1711, 0.2571], ["Ga", "2d", 0, 0, 0.5], ["Ga", "4i", 0, 0.334, 0], ["Ga", "4j", 0, 0.3344, 0.5]], "relaxed_in": "r²SCAN", "before_relaxation": {"source": "a calculated one from the Alexandria database", "space_group": "Cmmm", "cell": {"a": 4.16, "b": 12.485, "c": 5.861}, "sites": [["Zr", "2a", 0, 0, 0], ["Co", "4l", 0, 0.5, 0.2668], ["Co", "8n", 0, 0.1721, 0.2568], ["Ga", "2d", 0, 0, 0.5], ["Ga", "4i", 0, 0.3344, 0], ["Ga", "4j", 0, 0.3348, 0.5]]}}, "notes_on_the_results": {"notes": ["The relaxed crystal is itself among the listed phases, one from Alexandria."]}, "run_times": {"relaxation_and_ground_state": ["The learned potential PET-OMat, first guess at the structure, which DFT may not use (12 atoms): 14 s on 4 vCPUs (AMD EPYC).", "r²SCAN single point, 2 runs (12 atoms): 15 s (320 k-points, light settings) and 16 s (72 k-points, spin-polarised) on 4 vCPUs (AMD EPYC).", "r²SCAN single point, 35 runs (spin-polarised): from 9 s (12 atoms, 420 k-points, light settings) to 78 s (24 atoms, 288 k-points) on 16 vCPUs, summing to 17 min.", "r²SCAN relaxation, 3 runs (spin-polarised): from 22 s (12 atoms, 270 k-points, 6 steps) to 61 s (24 atoms, 144 k-points, 5 steps) on 16 vCPUs (AMD EPYC), summing to 1.9 min.", "r²SCAN single point, 4 runs (24 atoms, spin-polarised, light settings): from 49 s (160 k-points) to 9.3 min (192 k-points) on 16 vCPUs (AMD EPYC), summing to 18 min.", "r²SCAN single point with band energies (12 atoms, 576 k-points, bands at 244 k-points, spin-polarised): 98 s on 16 vCPUs (Intel Xeon).", "Together these used 10 vCPU-hours."]}}